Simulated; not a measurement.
{"formula": "LaAlO3", "space_group": "Imma", "property": "Bader charges", "method": {"name": "r²SCAN, with Bader's analysis of the density", "program": "our DFT code", "known_error": "In our tests on over 100 crystals, our DFT code's and VASP's mean charges of an element differed by 0.01 e in the median, and by about 0.3 e at most, in perchlorates, where our DFT code's match a calculation with all the electrons."}, "notes": ["A Bader charge is not an oxidation state: in a salt it's usually smaller, and in an alloy it also counts how the atoms share the space.", "Our own script averages the atoms' charges, and gives any maximum of the density on a bond between two like atoms of a non-metal or metalloid to those atoms.", "The remaining notes are on the crystal's structure and ground state.", "The gap in r²SCAN is typically 20 to 30% too narrow, by our tests."], "values": {"mean_charges_e": {"La": 2.15, "Al": 2.59, "O": -1.58}, "mean_basin_volumes_Å3": {"La": 16.6, "Al": 3.1, "O": 11.6}}, "structure": {"cell": {"a": 5.36, "b": 7.572, "c": 5.374}, "sites": [["La", "4e", 0, 0.25, 0.4993], ["Al", "4a", 0, 0, 0], ["O", "4e", 0, 0.25, 0.9641], ["O", "8g", 0.25, 0.0183, 0.25]], "relaxed_in": "r²SCAN", "starting_structure": "a calculated one from the Materials Project"}, "ground_state": {"method": "r²SCAN", "program": "our DFT code", "energy_above_hull_meV_per_atom": 0, "magnetic_order": "none"}, "run_times": {"this_property": ["Our DFT code, r²SCAN single point with Bader charges (10 atoms, 7×7×7 k-mesh): 10 s on 4 vCPUs (AMD EPYC)."]}}